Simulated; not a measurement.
{"formula": "Cr2Ti4O11", "space_group": "P-1", "property": "electronic permittivity and Born charges", "method": {"name": "HSE06 perturbation theory, with the ions held, on the structure from r²SCAN+U (U = 1 eV on Cr and 1.4 eV on Ti), in its magnetic order", "program": "dft", "known_error": "In our tests of HSE06 on 15 magnetic insulators, beside four in which it gave no value or didn't finish, the electronic permittivity was typically 6% from the measured one, and no crystal's mean error was much over 10%, except in two compounds of Eu, whose values were 20 and 51% too high."}, "notes": ["The indices and the reflectance, at normal incidence, hold well below the gap and above the vibrations, and the polarisability is by Clausius and Mossotti's relation. A single permittivity is a mean over directions, and the single index and the reflectance follow from the mean electronic permittivity. The principal indices are listed lowest first, and the birefringence is their spread.", "Tensors have x along a and y in the plane of a and b, and a Born tensor is that of the atom at its site's listed position, with a row for each direction of the field. An element's sites are numbered in the structure's order.", "The structure's stability wasn't tested in HSE06.", "The remaining notes are on the crystal's structure and ground state.", "In our tests on oxides, the gap in r²SCAN with a U missed measured ones by 0.5 eV on average, and was about as often too wide as too narrow.", "r²SCAN+U can choose the wrong magnetic order, or give one to a crystal that really has none."], "values": {"electronic_permittivity": 5.68, "refractive_index": 2.38, "principal_refractive_indices": [2.312, 2.359, 2.477], "birefringence": 0.166, "reflectance_below_the_gap": 0.167, "electronic_polarisability_Å3_per_formula_unit": 25.5, "electronic_permittivity_tensor": [[5.64, 0.3, 0.2], [0.3, 5.64, 0.18], [0.2, 0.18, 5.76]], "born_charges_e": [{"site": "Cr1", "mean": 3.35, "tensor": [[3.39, 0.09, 0.04], [0, 3.34, 0.12], [-0.06, -0.08, 3.33]]}, {"site": "Cr2", "mean": 3.26, "tensor": [[3.08, 0.02, -0.1], [0.13, 3.12, 0.15], [-0.09, 0.04, 3.56]]}, {"site": "Ti1", "mean": 6.19, "tensor": [[6.09, -0.09, 1.2], [0.35, 6.91, 0.28], [0.9, 0.34, 5.56]]}, {"site": "Ti2", "mean": 6.17, "tensor": [[6.44, 1.28, -0.51], [0.3, 5.64, 0.19], [0.12, 0.42, 6.43]]}, {"site": "Ti3", "mean": 5.88, "tensor": [[5.96, 0.11, 1.2], [0.37, 6.21, 0.27], [0.57, 0.26, 5.48]]}, {"site": "Ti4", "mean": 5.9, "tensor": [[5.34, 0.61, -0.09], [0.86, 5.64, 0.09], [0.39, 0.34, 6.71]]}, {"site": "O1", "mean": -2.3, "tensor": [[-2.25, 0.34, -0.55], [0.3, -2.54, 0.24], [-0.45, 0.19, -2.12]]}, {"site": "O2", "mean": -2.83, "tensor": [[-3.33, -1.31, 1.03], [-1.08, -1.8, -0.05], [0.93, 0.11, -3.37]]}, {"site": "O3", "mean": -3.06, "tensor": [[-3.03, 0.75, -1.13], [0.94, -3.89, 0.06], [-1.28, -0.05, -2.25]]}, {"site": "O4", "mean": -3.15, "tensor": [[-3.19, -1.11, 0.86], [-1.46, -2.5, -0.08], [0.8, -0.33, -3.75]]}, {"site": "O5", "mean": -2.69, "tensor": [[-2.05, 0.53, -0.54], [0.49, -3.4, -0.69], [-0.58, -0.48, -2.62]]}, {"site": "O6", "mean": -2.43, "tensor": [[-1.69, 0.08, -0.23], [0.08, -2.97, -0.45], [-0.15, -0.29, -2.65]]}, {"site": "O7", "mean": -2.77, "tensor": [[-2.45, -1.07, 0.28], [-1.15, -2.28, -0.29], [0.43, -0.26, -3.58]]}, {"site": "O8", "mean": -3.08, "tensor": [[-3.05, 0.49, -1.32], [0.62, -3.9, -0.19], [-1.37, -0.29, -2.29]]}, {"site": "O9", "mean": -3.04, "tensor": [[-2.95, -1.0, 0.84], [-1.12, -2.38, -0.41], [0.78, -0.38, -3.78]]}, {"site": "O10", "mean": -3.01, "tensor": [[-3.35, 1.1, -1.21], [1.12, -3.7, 0.19], [-1.08, -0.21, -1.99]]}, {"site": "O11", "mean": -2.38, "tensor": [[-2.96, -0.85, 0.23], [-0.76, -1.52, 0.56], [0.14, 0.67, -2.65]]}]}, "structure": {"cell": {"a": 5.466, "b": 7.159, "c": 9.603, "alpha": 89.98, "beta": 99.09, "gamma": 108.68}, "sites": [["Cr", "2i", 0.1639, 0.1921, 0.4437], ["Cr", "2i", 0.1759, 0.6911, 0.4462], ["Ti", "2i", 0.2249, 0.6432, 0.0909], ["Ti", "2i", 0.227, 0.1405, 0.0919], ["Ti", "2i", 0.313, 0.0638, 0.7415], ["Ti", "2i", 0.3178, 0.5673, 0.7296], ["O", "2i", 0.0102, 0.4055, 0.3883], ["O", "2i", 0.0523, 0.0726, 0.2529], ["O", "2i", 0.0983, 0.8613, 0.0262], ["O", "2i", 0.1233, 0.5177, 0.895], ["O", "2i", 0.1835, 0.2964, 0.6465], ["O", "2i", 0.2176, 0.9582, 0.5371], ["O", "2i", 0.3382, 0.7597, 0.2795], ["O", "2i", 0.3624, 0.4192, 0.1522], ["O", "2i", 0.4091, 0.1993, 0.9222], ["O", "2i", 0.4379, 0.8563, 0.7999], ["O", "2i", 0.4756, 0.6665, 0.571]], "relaxed_in": "r²SCAN+U (U = 1 eV on Cr and 1.4 eV on Ti)", "starting_structure": "a calculated one from the Open Quantum Materials Database"}, "ground_state": {"method": "r²SCAN+U", "program": "dft", "energy_above_hull_meV_per_atom": 30, "magnetic_order": "antiferromagnetic"}, "run_times": {"this_property": ["HSE06 single point (68 atoms, 8 k-points, spin-polarised): 90 s on 16 vCPUs (AMD EPYC).", "HSE06 DFPT permittivity and Born charges with their ground state (68 atoms, 8 k-points, further k-points of its own for the field's response, spin-polarised): 45 min on 32 vCPUs (Intel Xeon).", "Together these used 24 vCPU-hours."]}}